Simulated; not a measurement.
{"formula": "ZrTiN", "space_group": "Pmmn", "property": "electron–phonon coupling and superconductivity", "method": {"name": "Harmonic phonons and their coupling to the electrons by linear response in r²SCAN, without spin–orbit coupling, and then the isotropic Eliashberg equations, with an assumed μ* of 0.13, the conventional value (arXiv:cond-mat/9604124), which we take at the phonons' root mean square energy", "program": "dft", "known_error": "In our tests on 39 superconductors it gave 0.3 to 5.5 times the measured transition temperature, and typically 1.3 times, on 20 its λ was typically 1.5 times the value inferred from experiment, and a few metals that hardly superconduct, or don't, got transitions of up to 12 K."}, "notes": ["The mesh of phonons stands for a supercell 12 Å wide. The electrons' smearing of 0.4 eV, with which the phonons were calculated, can hide a weak charge-density wave. For the sums over the Fermi surface, the phonons and their coupling were interpolated onto a much denser mesh.", "Our own script gets the gap at 0 K, which is Δ and not 2Δ, from the isotropic transition by Mitrović's fit, the coherence length from that gap, and the penetration depth from λ and the plasma energy, as means over directions for a crystal without defects."], "structure": {"origin_choice": 2, "cell": {"a": 3.187, "b": 4.108, "c": 6.624}, "sites": [["Zr", "2a", 0.25, 0.25, 0.1428], ["Ti", "2a", 0.25, 0.25, 0.5945], ["N", "2b", 0.25, 0.75, 0.6163]], "relaxed_in": "r²SCAN", "starting_structure": "a calculated one from the Alexandria database"}, "values": {"electron_phonon_coupling_lambda": 0.58, "lambda_by_the_element_that_moves": {"Zr": 0.34, "Ti": 0.14, "N": 0.09}, "three_lowest_branches_share_of_lambda_percent": 32, "most_strongly_coupled_share_of_the_zone_that_gives_half_of_lambda_percent": 42, "superconducting_temperature_K": 3.3, "superconducting_temperature_at_other_mu_star_K": {"0.10": 4.9, "0.16": 2.0}, "superconducting_temperature_anisotropic_K": 3.9, "superconducting_temperature_by_mcmillans_formula_K": 3.7, "superconducting_temperature_by_allen_and_dynes_formula_K": 3.8, "superconducting_gap_meV": 0.5, "gap_spread_percent": 73, "london_penetration_depth_nm": 64, "coherence_length_nm": 100, "sommerfeld_coefficient_with_phonon_enhancement_mJ_per_K2_per_mol_of_formula_units": 6.6, "states_of_both_spins_at_fermi_level_per_eV_per_atom": 0.59, "plasma_energy_eV": 3.9, "root_mean_square_fermi_speed_1e6_m_per_s": 0.38, "coupling_weighted_logarithmic_mean_phonon_energy_meV": 23, "coupling_weighted_root_mean_square_phonon_energy_meV": 32, "lambda_times_mean_square_phonon_energy_meV2": 600, "phonon_energy_below_which_half_of_lambda_lies_meV": 20, "highest_phonon_energy_meV": 78}, "ground_state": {"method": "r²SCAN", "program": "dft", "energy_above_hull_meV_per_atom": 73, "magnetic_order": "none"}, "notes_on_the_results": {"notes": ["The anisotropic transition temperature is from equations that let the gap vary over the Fermi surface, and follow the density of states away from the Fermi level. At a quarter of that temperature, the middle 90% of the states at the Fermi level have gaps of 0.36 to 0.76 meV, a spread of 73% of their mean.", "With an eighth of the points on the mesh for the Fermi surface, λ comes out 5% lower, and the transition 0.7 K lower. That is usually mostly the coarser mesh's own error, and no error bar. The full mesh's density of states is within 3% of the converged one. The phonons' own mesh wasn't refined. At q = (0, 0, 0.5), q = (0, 0.5, 0), q = (0, 0.5, 0.5), q = (0.5, 0, 0), q = (0.5, 0.5, 0) and q = (0.5, 0.5, 0.5) in the reciprocal axes of the cell that is given, where a distortion would double the primitive cell, the phonons are merely interpolated, so an instability there could be missed."]}, "run_times": {"this_property": ["r²SCAN single point, 2 runs (6 atoms): 7 s (990 k-points) and 8 s (108 k-points) on 4 vCPUs.", "r²SCAN relaxation (6 atoms, 432 k-points, 4 steps): 7 s on 4 vCPUs (Intel Xeon 6975P-C).", "r²SCAN DFPT electron–phonon coupling with its ground state, Boltzmann resistivity and Eliashberg equations (6 atoms, 486 k-points, 18-point q-mesh, 9,216-point fine k- and q-mesh): 24 min on 60 vCPUs (AMD EPYC).", "Together these used 24 vCPU-hours."]}}